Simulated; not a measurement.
{"formula": "TaV3Se8", "space_group": "P-6m2", "property": "magnetic ground state among collinear orders", "method": {"name": "r²SCAN+rVV10", "program": "dft", "known_error": "On metals of V to Ni other than oxides and halides in our tests, it told rightly whether a magnet has a net moment or is an antiferromagnet in 82 of 96, made strong magnets' net moments 14% too large on average, and gave moments to 13 of 22 that have no magnetic order. Its competing phases and elements may have used any of our builds. Put on one zero, their energies agreed within 0.13 meV per atom in nine of ten, but about one magnetic run in fifty ended in another state."}, "notes": ["The moments are spins alone, and a site's is that within a sphere whose radius is about 0.4 of its atom's shortest bond.", "A label such as V1 counts that element's sites, in the structure's order.", "The values with spin–orbit coupling rest on a further run, with no atom moved and the spins started along c. All the others leave it out.", "Moments that are too large can reverse the polarisation's sign, as they do in iron.", "In our tests, without rVV10, r²SCAN made most magnetic metals' net moments too large, a few by over half. A weak moment can be several times too large, and even a large one may not be real.", "Without a U, r²SCAN+rVV10 can turn an insulating sulfide or selenide with moments into a metal, as r²SCAN did GaV₄S₈ in our tests, though most such metals had no gap in HSE06 either."], "caution": "Some of these results are doubtful; see the notes after them.", "structure": {"cell": {"a": 3.374, "c": 25.527}, "sites": [["Ta", "1a", 0, 0, 0], ["V", "1d", "1/3", "2/3", 0.5], ["V", "2h", "1/3", "2/3", 0.2522], ["Se", "2g", 0, 0, 0.4384], ["Se", "2h", "1/3", "2/3", 0.0663], ["Se", "2i", "2/3", "1/3", 0.1905], ["Se", "2i", "2/3", "1/3", 0.3136]], "relaxed_in": "r²SCAN+rVV10", "starting_structure": "a calculated one, made by putting other elements into a structure from the Materials Project or the Crystallography Open Database and relaxing it with the learned potential PET-OMat"}, "values": {"magnetic_order": "ferrimagnetic", "kind_of_order_is_decided_in_this_method": false, "net_moment_μB_per_formula_unit": 1.73, "magnetisation_T": 0.08, "site_moments_μB": {"Ta": 0.35, "V1": -1.08, "V2": 1.08, "Se1": 0.1, "Se3": -0.1, "Se4": -0.1}, "spin_polarisation_at_fermi_level_percent": -15, "with_spin_orbit": {"sizes_of_spin_moments_μB": {"Ta": 0.3, "V": 1.08}, "net_spin_moment_μB_per_formula_unit": 1.64}, "without_it_on_the_same_k_points": {"sizes_of_spin_moments_μB": {"Ta": 0.37, "V": 1.08}, "net_spin_moment_μB_per_formula_unit": 1.78}, "list_of_orders": [{"order": "the ground state's order (spins opposed in all of the V1–V2 pairs at 6.33 Å and none of the Ta–V2 pairs at 6.73 Å)", "energy_meV_per_magnetic_atom": -1.8}, {"order": "spins opposed in all of the V1–V2 pairs at 6.33 Å and half of the Ta–V2 pairs at 6.73 Å", "energy_meV_per_magnetic_atom": -0.7}, {"order": "spins opposed in half of the V1–V2 pairs at 6.33 Å and half of the Ta–V2 pairs at 6.73 Å", "energy_meV_per_magnetic_atom": -0.5}, {"order": "parallel spins", "energy_meV_per_magnetic_atom": 0}, {"order": "Ta opposed to V (spins opposed in none of the V1–V2 pairs at 6.33 Å and all of the Ta–V2 pairs at 6.73 Å)", "energy_meV_per_magnetic_atom": 1.2}]}, "ground_state": {"method": "r²SCAN+rVV10", "program": "dft", "energy_above_hull_meV_per_atom": 29}, "notes_on_the_results": {"notes": ["By their coarse meshes of k-points, the list's energies can be several meV off.", "The polarisation is averaged over about 0.1 eV, and is negative since it favours the minority spin.", "Another structure of this formula, one from Alexandria in space group R-3m, lies 12 meV per atom below the crystal.", "The magnetic order is undecided, since the lowest states are too close to rank with confidence. One of them has opposed spins and no net moment, and the values are for another. Spins are parallel out to 5.84 Å, and opposed in all of the V1–V2 pairs at 6.33 Å and in none of the Ta–V2 pairs at 6.73 Å.", "This is the lowest state found from 22 collinear starts. The list's distances and energies, per Ta or V atom, are from rougher runs with fewer k-points, on the structure relaxed from parallel spins. With the full k-points, and relaxed only where that promised a gain, this state lies 1.1 meV per Ta or V atom below parallel spins. Relaxing this order promised next to no gain, so its structure is the one to which the parallel start relaxed. The list leaves out further states, from −0.2 up."]}}